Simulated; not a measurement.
{"formula": "ZrTiO4", "space_group": "P2/c", "property": "point defect", "of": {"defect": "Ti on Zr's site"}, "method": {"name": "DD-RSH-CAM supercell at one k-point, with the atoms held where r²SCAN left them after a search in PBEsol, and corrected for its size", "program": "VASP 6.6.1, with our DFT code for the band gap and the permittivities, and pydefect 0.10.1 for the correction"}, "notes": ["Charges from +4 to −2 were calculated, in a supercell of 96 atoms whose images lie 10.4 Å apart. There, at one mean-value k-point, away from Γ, VASP relaxed 23 defect structures with PBEsol, and then, with r²SCAN, the best at each charge that the defect held. A relaxation stops, often at its first step in the second functional, once it is predicted to gain under 4 meV more in the first or 8 meV in the second, and that gain is counted. One that runs out of steps may have up to 50 meV left. The size correction (after Kumagai and Oba) uses a static permittivity of 20 to 43 by axis.", "An electron that might trap itself beside it wasn't sought.", "The remaining notes are on the crystal's structure and ground state.", "In a wide-gap oxide of Ti, V, Nb, Ta, Mo or W, the gap in r²SCAN is typically 0 to 15% below the measured edge of absorption, by our tests."], "caution": "Some of these results are doubtful; see the notes after them.", "values": {"stable_charges": null, "transition_levels": null}, "structure": {"cell": {"a": 4.901, "b": 5.186, "c": 5.047, "beta": 97.34}, "sites": [["Zr", "2e", 0, 0.237, 0.25], ["Ti", "2f", 0.5, 0.6948, 0.25], ["O", "4g", 0.239, 0.0776, 0.5915], ["O", "4g", 0.2558, 0.4355, 0.9941]], "relaxed_in": "r²SCAN", "starting_structure": "a calculated one from the Alexandria database"}, "ground_state": {"method": "r²SCAN", "program": "our DFT code", "energy_above_hull_meV_per_atom": 5, "magnetic_order": "none"}, "notes_on_the_results": {"notes": ["VASP then ran DD-RSH-CAM on nine of the defect's structures and on the perfect cell, with the atoms held. Those are the states that were stable in r²SCAN or might become so, with any other spin that lay lowest in PBEsol but that neither of the two could hold, and the hybrid hasn't tested any other charge. The valence-band top is the perfect cell's highest level, moved by r²SCAN's step from its k-point to the true top, and the gap of 5.6 eV is DD-RSH-CAM's by our DFT code. DD-RSH-CAM's share of exact exchange falls from 100% at short range to 18% at long range, which is the inverse of the crystal's electronic permittivity, and is half way between at 0.3 Å. Where a band edge is made of d levels whose shell isn't full, DD-RSH-CAM's gap can be far too wide: by 1 to 3 eV in the monoxides from MnO to NiO (Liu et al., 2020, J. Phys.: Condens. Matter 32, 015502). In our tests it is 0.7 eV too wide in TiO₂, whose shell is empty, and in LiCoO₂, whose cobalt has no moment, it is 6.5 eV where HSE06 gives 4.2.", "Its levels in DD-RSH-CAM aren't settled, since not every run finished soundly.", "Counting from the valence-band top, the study from r²SCAN's energies, in HSE06's gap of 4.7 eV, has (+3/0) at 0.83 eV; (0/−1) at 3.65 eV. That puts (+3/0) 3.92 eV and (0/−1) 1.09 eV below HSE06's conduction-band bottom. Not all of that study's levels are settled.", "These further numbers aren't settled. A state at a charge of −2 isn't counted, since some of the charge is in a band. A state at a charge of +4 isn't counted, since a carrier is held only weakly or loosely, and a distortion that wasn't calculated might trap it. If they are counted, then by DD-RSH-CAM's own states, at +4, +3, +2, +1, 0, −1 and −2, the metastable (+1/0) lies 1.29 eV above the valence-band top, (+3/0) lies 1.44 eV above the valence-band top, (0/−1) lies 2.06 eV below the conduction-band bottom, (−1/−2) lies 0.22 eV below the conduction-band bottom and the uncounted state at a charge of +4 misses being stable by 0.08 eV. The energy of so spread an electron depends on the cell. At its one k-point, the perfect crystal's lowest empty level lies 0.00 eV above the conduction-band bottom, and the electron gains up to 0.31 eV by exchange with itself."], "on_the_method": {"known_error": "This sort of defect wasn't checked systematically, but donors' levels deeper than 0.1 eV were 0.4 eV from measured ones on average, and anion vacancies' 0.2 eV."}}, "run_times": {"this_property": ["Our DFT code, r²SCAN DFPT permittivity and Born charges with their ground state (12 atoms, 90 k-points, further k-points of its own for the field's response): 7 s on 16 vCPUs (AMD EPYC).", "Our DFT code, RPA@r²SCAN dielectric matrix at one q-point with its ground state (12 atoms, 4 k-points, 1,142 empty bands, 150 eV screening cutoff): 14 s on 16 vCPUs (AMD EPYC).", "Our DFT code, DD-RSH-CAM single point (12 atoms, 40 k-points): 31 s on 16 vCPUs (AMD EPYC).", "Our DFT code, DD-RSH-CAM's screened stand-in single point with band energies (12 atoms, 40 k-points, bands at 6 k-points): 56 s on 16 vCPUs (AMD EPYC).", "Our DFT code, r²SCAN single point (12 atoms, 90 k-points): 8 s on 4 vCPUs (AMD EPYC).", "Our DFT code, HSE06 single point with band energies (12 atoms, 40 k-points, bands at 6 k-points): 50 s on 16 vCPUs (AMD EPYC).", "Our DFT code, r²SCAN single point with band energies (12 atoms, 160 k-points, bands at 4 k-points): 12 s on 4 vCPUs (AMD EPYC).", "Our DFT code, r²SCAN DFPT Γ-point phonons, permittivity and Born charges with their ground state (12 atoms, 90 k-points, further k-points of its own for the field's response): 20 s on 16 vCPUs (AMD EPYC).", "pydefect, finite-size charge corrections, 41 runs: 2 to 7 s each on 4 vCPUs, summing to 2.3 min.", "Its runs, timed or not, include those on the perfect crystal, and the semilocal search for the defect's structures."]}}